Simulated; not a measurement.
{"step": "H2* + F* → HF* + H*", "face": "W(110)", "about": "Part of a network of reactions for the thermal atomic layer deposition of W on itself. The slab was cut from the crystal at rev-vdW-DF2's lattice (a = 3.172 Å), and is 6.7 Å thick, with its lowest 50% of atoms held. In rev-vdW-DF2's tests of this slab with Cl, CO and an adatom, a finer k-mesh than the energies' moved an energy of adsorption by up to 0.04 eV (2.1%), a wider cell (where the site was the same) by 0.010 eV (0.5%), and more held layers by 0.02 eV (0.8%), where the percentages are of those energies' mean size.", "method": "Plane-wave PAW DFT in our DFT code. rev-vdW-DF2 made the structures and vibrations, from starts that learned potentials proposed, and r²SCAN+rVV10, optB88-vdW and RPBE are single points on those structures. optB88-vdW is close kin to rev-vdW-DF2, so their agreement shows little, and RPBE has no dispersion, so it binds large fragments too weakly. A star marks what is adsorbed. Each fragment is alone in its cell on a clean face, where a film that grows is crowded and rough. Energies are electronic, with no zero-point energy unless they say so. The slab is W64, with its lowest 32 atoms held, in a cell of 1.14 nm² by 25 Å, with a dipole correction. Its k-mesh is 3×3 for structures and 3×3 for energies, which are extrapolated from a Gaussian smearing of 0.2 eV. Each energy had a search for lower electronic states. rev-vdW-DF2's also tested for a magnet, and the other methods have spin only where it found one. Wavenumbers are with the slab held still, so by the reduced mass the stretch of a bond to one of its atoms is too low, by up to about half where that atom is much the lighter. Reactants and products are each at their lowest found, and apart, from runs that aren't among those timed here. For a metal complex that any cycle doses, a whole silane, H2, O2, O3 and N2O, that is only among the forms in which it lands from the gas. Atoms count as bonded within 1.22 times the sum of their covalent radii plus 0.1 Å, and hollows of different stacking aren't told apart.", "search": "The learned potential PET-MAD began 18 scans and 40 guesses with the bonds half made, and refined the lowest, which it also tried at 24 other places. Another learned potential climbed from 32 copies of the lowest tops. DFT tried 3 of the lowest paths, and a lower one may exist. Moves between sites and conformers are taken to be faster than the step. One calculator jumped between all these structures, which is the likely cause of any warning on its trajectory's energy.", "known_errors": ["Against 15 barriers of small molecules on Ru, Rh, Ir and NiAl, derived from measurements (three are those of functionals that match molecular beams, one of them RPBE), the mean absolute error was 0.41 eV (46% of the mean size) in rev-vdW-DF2, 0.50 (55%) in r²SCAN+rVV10, 0.35 (39%) in optB88-vdW and 0.16 (18%) in RPBE. On average rev-vdW-DF2 put the 7 from the gas 0.56 eV (77%) too low, the 5 splittings on the surface 0.29 eV (31%) too low and the 3 recombinations 0.28 eV (22%) too high. In rev-vdW-DF2, 29 differences between them of over 0.2 eV (0.87 on average) were 58% off, and 86% had the right sign. So rev-vdW-DF2 missed our pass mark (0.2 eV and 25%, with differences under 50% off and 85% right in sign). RPBE met it. Trends between faces are barely tested. No measured case had a halogen, a precursor or a large ligand, or was on Mo or a silicide.", "A random 162 steps were searched again on PET-MAD alone, about three times as hard and from another seed. In rev-vdW-DF2 its top was over 0.1 eV lower (about 14% of a typical barrier) in 24, and that much higher in 11. Only 10 of the lower ones were converged saddles that lead to the products, and those were at most 0.5 eV lower.", "As a test of the program alone, VASP made r²SCAN+rVV10 single points on the same structures for 1099 steps of smaller fragments without spin. Its barriers differed from our DFT code's by a mean 0.004 eV (0.6% of their mean size), and by at most 0.03."], "outcome": "The top is a saddle that was converged on DFT's forces, with a negative curvature along its mode. DFT relaxations from its two sides gave the structures before and after it. Those could stop at 0.05 eV/Å, so either may be a shelf and no true minimum.", "top_above_the_reactants_eV": {"rev-vdW-DF2": 0.84, "r²SCAN+rVV10": 0.93, "optB88-vdW": 0.86, "RPBE": 0.77, "range": "0.16 eV, 19% of their mean size (0.09 eV without RPBE)"}, "reaction_energy_eV": {"rev-vdW-DF2": 0.59, "r²SCAN+rVV10": 0.6, "optB88-vdW": 0.65, "RPBE": 0.43, "range": "0.22 eV, 39% of their mean size (0.06 eV without RPBE)", "signs": "agree"}, "rates": {"about": "By transition-state theory, at kT/h over the highest in free energy of the top and the two sides, with no tunnelling, diffusion or count of equivalent paths. Where two fragments meet, a constant is per site, and is to be multiplied by both coverages. The adsorbate's atoms vibrate harmonically on a rigid slab, with imaginary modes and those under 50 cm⁻¹ raised to that, which understates the entropy of what is loosely bound.", "°C": [200, 300, 400], "forward": {"rev-vdW-DF2_zero_point_change_to_the_top_eV": -0.01, "rev-vdW-DF2_prefactor_over_the_top_at_300_°C_per_s": "3.3e+12", "log10_rate_constant_per_s": {"rev-vdW-DF2": [3.8, 5.3, 6.3], "r²SCAN+rVV10": [2.8, 4.4, 5.6], "optB88-vdW": [3.5, 5.1, 6.2], "RPBE": [4.5, 5.9, 6.8], "range": [1.7, 1.5, 1.2], "range_without_RPBE": [1.0, 0.9, 0.7]}}, "backward": {"rev-vdW-DF2_zero_point_change_to_the_top_eV": -0.04, "rev-vdW-DF2_prefactor_over_the_top_at_300_°C_per_s": "8.8e+11", "log10_rate_constant_per_s": {"rev-vdW-DF2": [9.8, 10.1, 10.4], "r²SCAN+rVV10": [8.9, 9.5, 9.8], "optB88-vdW": [10.2, 10.5, 10.7], "RPBE": [8.8, 9.3, 9.7], "range": [1.4, 1.2, 1.0], "range_without_RPBE": [1.3, 1.0, 0.9]}}}, "in_rev-vdW-DF2": {"apart": {"H2*": "H to 1 W (×2)", "F*": "F to 2 W", "HF*": "F to 1 W", "H*": "H to 3 W"}, "along_the_path": {"before": {"eV_against_the_top_on_the_structures_mesh": -0.84, "parting_H1–H2_Å": 0.87, "forming_H1–F3_Å": 2.62, "bonded": "H to 1 W (×2); F to 1 W"}, "top": {"eV_against_the_top_on_the_structures_mesh": 0.0, "parting_H1–H2_Å": 1.17, "forming_H1–F3_Å": 1.08, "bonded": "H to 1 W; F to 1 W"}, "after": {"eV_against_the_top_on_the_structures_mesh": -0.21, "parting_H1–H2_Å": 1.74, "forming_H1–F3_Å": 0.97, "bonded": "H to 2 W; F to 1 W"}}, "at_the_top": {"bonds_to_the_slab_Å": {"H2–W(s)": [1.84], "F3–W(s)": [2.22]}, "own_bonds_Å": {"H1–F3": 1.08}, "bader_charge_e": -0.58, "bader_charges_e": {"H1": 0.55, "H2": -0.42, "F3": -0.71}, "work_function_eV": {"clean": 5.02, "with_it": 5.04}, "d_band_centre_of_the_bonded_atoms_when_clean_eV": 0.0, "largest_move_of_a_slab_atom_Å": 0.08, "wavenumbers_cm-1": "336i 101 160 217 795 853 1055 1254 1749", "structure_Å": "H1 0.00 0.00 2.06; H2 0.08 1.12 1.75; F3 0.11 -1.06 2.25; W(s) -0.66 1.27 0.06; W(s) 0.26 -1.41 0.06"}}, "run_times": ["a search for a fragment's poses with the learned potential PET-MAD (66 atoms): 167 s on 16 vCPUs (AMD EPYC).", "a search for a step's saddles with the learned potential PET-MAD (67 atoms): 1,160 s on 16 vCPUs (AMD EPYC).", "rev-vdW-DF2 search for a saddle and its ends in our DFT code, with the learned potential PET-MAD choosing the steps (67 atoms): 1,541 s on 16 vCPUs (AMD EPYC).", "rev-vdW-DF2 relaxation of a slab in our DFT code (64 atoms): 78 s on 16 vCPUs (Intel Xeon).", "rev-vdW-DF2 single point on a slab in our DFT code, with a search for lower electronic states, 3 runs (64 to 67 atoms): 122 to 370 s each on 16 vCPUs (AMD EPYC, Intel Xeon).", "r²SCAN+rVV10 single point on a slab in our DFT code, with a search for lower electronic states, 2 runs (64 to 67 atoms): 151 to 288 s each on 16 vCPUs (AMD EPYC).", "optB88-vdW single point on a slab in our DFT code, with a search for lower electronic states, 2 runs (64 to 67 atoms): 45 to 53 s each on 16 vCPUs (AMD EPYC).", "RPBE single point on a slab in our DFT code, with a search for lower electronic states, 2 runs (64 to 67 atoms): 29 to 65 s each on 16 vCPUs (AMD EPYC, Intel Xeon).", "searches for saddles and their ends with a learned potential, and not DFT (67 atoms): 20 s on one shared H100.", "rev-vdW-DF2 force constants of an adsorbate by finite differences in our DFT code (67 atoms): 1,137 s on 16 vCPUs (Intel Xeon)."]}